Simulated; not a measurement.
{"formula": "Mn0.5Sc0.5CoSi", "space_group": "Pnma", "property": "random alloy", "of": {"alloy": "Mn1-xScxCoSi", "x": 0.5}, "method": {"name": "r²SCAN on a special quasirandom cell of 48 atoms, at 0 K and without the entropy of mixing", "program": "The DFT code, and icet 4.0 for the arrangement", "known_error": "We have no test on such alloys, and in our tests on eight alloys of two metals, the mixing energy missed the measured or fitted one by 17 meV per atom on average, and by 48 in Cu–Au."}, "notes": ["In our tests on metals, r²SCAN made strong magnets' moments 14% too large on average, and gave moments to many that have no magnetic order, which can also shift a mixing energy.", "r²SCAN puts the magnetic metals Cr, Fe and Co too low in energy beside many of their compounds, so one that has been made can seem unstable, most of all where that element is among its competing phases. In our tests, the formation energies of CoSb, Co₂P, Zr₂Co, HfCo₂, FeGe, FeSi and Cr₃Si lay about 0.1 to 0.2 eV per atom above measured ones, but those of Pt's alloys with Cr or Fe (CrPt₃, FePt, FePt₃ and Fe₃Pt) lay about as far below."], "values": {"mixing_energy_meV_per_atom": 38.5, "interaction_parameter_eV_per_shared_site": 0.462, "formation_energy_eV_per_atom": -0.585, "net_spin_moment_μB_per_atom": null, "mean_sizes_of_spin_moments_in_atomic_spheres_μB": {"Mn": 3.57, "Sc": 0.11, "Co": 0.49}, "density_g_per_cm3": 5.69, "volume_Å3_per_atom": 13.33, "volume_above_vegards_law_percent": 0.8}, "structure": {"cell": {"a": 6.16, "b": 3.869, "c": 6.709}, "sites": [[{"Mn": 0.5, "Sc": 0.5}, "4c", -0.0018, 0.25, 0.1914], ["Co", "4c", 0.1556, 0.25, 0.5585], ["Si", "4c", 0.2896, 0.25, 0.8851]], "relaxed_in": "r²SCAN", "starting_structure": "one between the relaxed MnCoSi and ScCoSi, both begun in the structure of MnCoSi, which is a measured one from the Crystallography Open Database"}, "ground_state": {"method": "r²SCAN", "program": "dft", "energy_above_hull_meV_per_atom": 48}, "notes_on_the_results": {"notes": ["Among measured and predicted phases the hull is of ScCo2Si2 (I4/mmm), Co2MnSi (Fm-3m) and ScMnSi (Pnma), and lies 10 meV per atom below the end members in this structure, from which the mixing energy is taken.", "The mixing energy takes the end members on the cell's own k-points, and would be 38.5 meV per atom with them on their usual meshes. In our tests on small cells of metals, the k-points left errors of up to 4 meV per atom in the mixing energy.", "The cell's spins were started in the antiferromagnetic order that was found for ScCoSi. Another cell, which was started in MnCoSi's order, gave a mixing energy of 38.8 meV per atom, at x = 0.5. No other start was tried, so a lower state may exist, and a real alloy's spins may be disordered. The mixing energy is taken from each end member's own lowest state, which for MnCoSi is ferromagnetic.", "ScCoSi has no spin on some or all of the sites of Mn, whose spins were started all parallel, which needn't be their own order.", "Of its spins, 7 of the 15 on Co ended reversed.", "The structure is the supercell's average, in MnCoSi's symmetry, and the atoms lie up to 0.17 Å from its sites. A learned potential took the relaxation's first steps, and DFT finished it.", "The formation energy is relative to antiferromagnetic δ-Mn (lower in r²SCAN than its usual form), hcp Sc (ferromagnetic in r²SCAN, unlike the real metal; the moments lower that metal by about 40 meV per Sc atom), ferromagnetic fcc Co (lower in r²SCAN than its usual form) and diamond Si.", "The cell's net moment of 0.68 μB per atom doesn't count as a value, since it may depend on this one arrangement, and on how its spins were started."]}, "run_times": {"this_property": ["r²SCAN single point, 13 runs (spin-polarised): from 12 s (12 atoms, 72 k-points) to 64 s (12 atoms, 600 k-points) on 4 vCPUs, summing to 7.6 min.", "r²SCAN single point, 2 runs (24 atoms, spin-polarised): 3 s (160 k-points, light settings) and 4 s (300 k-points) on one H100 GPU.", "r²SCAN relaxation (12 atoms, 280 k-points, spin-polarised, 6 steps): 15 s on 16 vCPUs (AMD EPYC).", "r²SCAN relaxation, 2 runs (12 atoms, spin-polarised): 46 s (600 k-points, 5 steps) and 84 s (280 k-points, 6 steps) on 4 vCPUs.", "r²SCAN relaxation (24 atoms, 175 k-points, spin-polarised, 6 steps): 5 s on one H100 GPU.", "r²SCAN single point, 4 runs (spin-polarised, light settings): from 2.2 min (12 atoms, 320 k-points) to 2.8 min (24 atoms, 160 k-points) on 4 vCPUs (Intel Xeon 6975P-C), summing to 10 min.", "r²SCAN single point with band energies (12 atoms, 600 k-points, bands at 256 k-points, spin-polarised): 4 s on one H100 GPU.", "r²SCAN single point with band energies (12 atoms, 600 k-points, bands at 8 k-points, spin-polarised): 47 s on 4 vCPUs (Intel Xeon 6975P-C).", "The learned potential PET-OMat, first guess at the structure, which DFT may not use (12 atoms): 13 s on 4 vCPUs (AMD EPYC).", "r²SCAN single point, 10 runs (12 atoms): from 15 s (240 k-points, light settings) to 49 s (240 k-points, spin-polarised, light settings) on 4 vCPUs (Intel Xeon), summing to 4.2 min.", "r²SCAN single point, 25 runs: from 8 s (12 atoms, 240 k-points, spin-polarised, light settings) to 9.4 min (60 atoms, 120 k-points, spin-polarised) on 16 vCPUs, summing to 31 min.", "r²SCAN relaxation, 7 runs (spin-polarised): from 16 s (12 atoms, 224 k-points, 5 steps) to 8.5 min (48 atoms, 4×4×4 k-mesh, 6 steps) on 16 vCPUs, summing to 18 min.", "r²SCAN single point with band energies (24 atoms, 280 k-points, bands at 208 k-points, spin-polarised): 1.7 min on 16 vCPUs (Intel Xeon).", "The learned potential PET-OMat, relaxations of the shaken end members, with the choice of their supercell, 2 runs: 25 s (60 atoms) and 25 s (48 atoms) on 4 vCPUs (AMD EPYC).", "icet and the learned potential PET-OMat, search for a special quasirandom structure, and its relaxation to start DFT from, 2 runs: 38 s (60 atoms) and 38 s (48 atoms) on 4 vCPUs (AMD EPYC).", "Together these used 15 vCPU-hours and 15 s of an H100.", "Its runs, timed or not, include those on its pure end members."]}}